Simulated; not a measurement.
{"material": "amorphous Ta₀.₈Si₀.₂O₁.₄₆N₀.₆₃ on GaN", "family": "amorphous insulators on GaN and silicon carbide", "design": {"channel": "GaN", "host": "Ta", "guest": "Si", "share": 0.2, "nitrogen": 0.3}, "what": "one cell of amorphous Ta₀.₈Si₀.₂O₁.₄₆N₀.₆₃", "formula": "Ta28N22O51Si7", "method": "Quenched from the melt with the learned potential PET-MAD, which also gave the vibrations, and relaxed with its cell in r²SCAN (our DFT code). The gap with vibrations is from one snapshot, so its difference from the gap at rest is noisy. A gap is at Γ. It passes over one filled level for every 20 anions, and up to as many empty ones that are spread over fewer than ten atoms. The optical permittivity is from r²SCAN in VASP.", "check_against_measurements": {"summary": "Barriers for holes were compared with 18 photoemission values from three groups, mostly of simple oxides on GaN. A change of insulator within one group's values was 0.63 eV off, against 1.03 eV for predicting no change, but among the metal oxides alone it was hardly better than predicting no change. Barriers for electrons failed the same check (1.6 eV off, no better than no change), and oxynitrides, the interface's own dipole and the other properties are unchecked.", "properties": {"barrier for holes": {"bar": "missed, with an error in a change of 0.63 eV, where 0.5 was allowed and predicting no change gives 1.03", "least_change_taken_as_resolved": "0.65 eV"}}, "failed": {"barrier for electrons": "an error in a change of 1.63 eV, against a bar of 0.50 and 1.60 for predicting no change"}}, "known_limit": "Against 12 measured cases on GaN and SiC, ten of this method's conduction edges were within about 0.8 eV, as often high as low. MgO's was about 3 eV too low, and that of an oxide of Al and Ti 1.5 eV too high. So a change in the barrier for electrons between insulators was no better than predicting none.", "caveats": ["By our own rule, a cell is partly crystallised if its cations' strongest Bragg peak is over half a perfect crystal's. Glassy ones have 0.15 to 0.4 of it, and some lie between.", "The hybrid's gaps of these glasses can miss those of real films by about 2 eV either way. Silica's is 9.9 eV against a measured 8.9 (Afanas'ev and Stesmans, 2000), and MgO's barriers on GaN are 2.3 eV for holes and 0.1 for electrons, against a measured 1.2 and 2.8 (Supardan and colleagues, 2019)."], "quench_ps": 13.8, "partly_crystallised": false, "density_g_cm3": 6.869, "optical_permittivity_zz": 4.642, "gap_ev": {"r2scan": 2.776, "hse06": 3.567, "dielectric_dependent_pbe0": 4.053, "dielectric_dependent_pbe0_with_vibrations": 4.305}, "cations": {"Si": {"anions_around": 4.0, "median_bond_angstrom": 1.64}, "Ta": {"anions_around": 5.5, "median_bond_angstrom": 1.995}}, "largest_force_left_ev_angstrom": 0.064, "structure_from_learned_potential": {"lattice_angstrom": [[11.569, 0.0, 0.0], [0.0, 11.569, 0.0], [0.0, 0.0, 11.569]], "sites_fractional": [["N", 0.3194, 0.9643, 0.872], ["O", 0.448, 0.4941, 0.3082], ["O", 0.6808, 0.7489, 0.1452], ["O", 0.9105, 0.7115, 0.1959], ["N", 0.3033, 0.8012, 0.4307], ["O", 0.3123, 0.8404, 0.089], ["O", 0.7729, 0.2416, 0.3523], ["Ta", 0.9503, 0.5542, 0.5222], ["Ta", 0.6448, 0.7396, 0.9786], ["O", 0.4632, 0.0652, 0.0152], ["Ta", 0.7129, 0.2722, 0.2016], ["O", 0.6668, 0.4733, 0.7055], ["N", 0.3192, 0.0821, 0.3628], ["Ta", 0.4587, 0.5386, 0.1452], ["Ta", 0.3367, 0.3771, 0.7924], ["O", 0.4331, 0.7292, 0.6372], ["Ta", 0.1279, 0.9941, 0.6968], ["O", 0.7519, 0.8564, 0.3151], ["N", 0.4486, 0.9512, 0.5698], ["O", 0.1507, 0.288, 0.4526], ["Ta", 0.4277, 0.4435, 0.4617], ["Ta", 0.9148, 0.943, 0.9193], ["Ta", 0.3206, 0.8004, 0.2448], ["O", 0.7392, 0.2754, 0.5794], ["N", 0.8019, 0.9864, 0.5241], ["N", 0.2756, 0.3087, 0.9557], ["Ta", 0.259, 0.1403, 0.9228], ["O", 0.0199, 0.5423, 0.3697], ["O", 0.3037, 0.2878, 0.1888], ["N", 0.9662, 0.9333, 0.0974], ["Si", 0.9671, 0.4464, 0.7863], ["N", 0.6756, 0.2151, 0.0236], ["O", 0.2718, 0.5189, 0.8346], ["N", 0.0008, 0.4322, 0.6364], ["Ta", 0.25, 0.2213, 0.3283], ["N", 0.8681, 0.2789, 0.1242], ["Si", 0.4682, 0.9686, 0.9071], ["N", 0.1159, 0.9691, 0.4938], ["O", 0.8195, 0.9057, 0.7893], ["Si", 0.7336, 0.5233, 0.8178], ["N", 0.0662, 0.9161, 0.8552], ["N", 0.2692, 0.0705, 0.6278], ["O", 0.1136, 0.1698, 0.2478], ["Ta", 0.6038, 0.3297, 0.652], ["Ta", 0.834, 0.2569, 0.9713], ["Ta", 0.2891, 0.707, 0.5617], ["Si", 0.8194, 0.3012, 0.4683], ["N", 0.1803, 0.0446, 0.0456], ["O", 0.3745, 0.1972, 0.7985], ["O", 0.4398, 0.4, 0.6366], ["Ta", 0.2879, 0.9764, 0.4827], ["N", 0.7289, 0.4254, 0.9314], ["Ta", 0.4356, 0.0858, 0.6718], ["Ta", 0.8265, 0.8554, 0.1608], ["O", 0.9297, 0.3242, 0.8402], ["O", 0.5107, 0.9112, 0.2443], ["O", 0.4768, 0.4218, 0.8553], ["O", 0.0762, 0.5624, 0.1099], ["O", 0.0345, 0.131, 0.6378], ["O", 0.5162, 0.1952, 0.5886], ["O", 0.0585, 0.5028, 0.8754], ["O", 0.5471, 0.6149, 0.0334], ["Ta", 0.6129, 0.7735, 0.305], ["Si", 0.6957, 0.4903, 0.3811], ["O", 0.9382, 0.2292, 0.4898], ["O", 0.5507, 0.7851, 0.452], ["O", 0.6479, 0.8236, 0.6462], ["O", 0.7223, 0.9863, 0.127], ["O", 0.5973, 0.4373, 0.474], ["O", 0.0417, 0.7748, 0.3658], ["O", 0.9621, 0.0187, 0.3298], ["Si", 0.3408, 0.3605, 0.0755], ["Ta", 0.1757, 0.5641, 0.9721], ["N", 0.3079, 0.5106, 0.0828], ["O", 0.5288, 0.0212, 0.7924], ["O", 0.2137, 0.6833, 0.242], ["O", 0.1179, 0.6451, 0.5562], ["O", 0.3174, 0.5545, 0.5048], ["O", 0.1971, 0.8282, 0.6467], ["O", 0.8079, 0.8167, 0.9915], ["Ta", 0.5923, 0.3383, 0.9467], ["O", 0.1785, 0.7196, 0.9548], ["N", 0.4912, 0.3793, 0.0855], ["Ta", 0.0476, 0.6473, 0.2502], ["N", 0.8955, 0.7102, 0.5567], ["Ta", 0.5693, 0.0365, 0.1487], ["O", 0.8662, 0.5433, 0.7768], ["O", 0.3648, 0.3082, 0.4215], ["O", 0.6154, 0.2585, 0.7931], ["O", 0.6851, 0.6509, 0.8462], ["O", 0.6752, 0.6242, 0.3527], ["Ta", 0.0772, 0.0175, 0.2004], ["Ta", 0.204, 0.8952, 0.9661], ["Ta", 0.0538, 0.8003, 0.5262], ["Ta", 0.0859, 0.2865, 0.5965], ["O", 0.2103, 0.3279, 0.6862], ["Si", 0.5239, 0.8275, 0.5834], ["N", 0.8223, 0.4536, 0.4548], ["O", 0.4569, 0.6996, 0.2339], ["O", 0.6815, 0.4267, 0.2546], ["N", 0.5855, 0.1652, 0.2356], ["O", 0.1458, 0.1276, 0.8168], ["O", 0.8857, 0.1011, 0.9279], ["Ta", 0.9513, 0.0474, 0.4933], ["O", 0.1884, 0.9184, 0.2559], ["Ta", 0.8119, 0.8608, 0.6276], ["N", 0.5422, 0.8535, 0.9503], ["N", 0.979, 0.9163, 0.6322]]}, "structure_after_r2scan": {"lattice_angstrom": [[11.762, 0.015, 0.106], [0.015, 11.452, 0.064], [0.106, 0.064, 11.464]], "sites_fractional": [["N", 0.3243, 0.9665, 0.8744], ["O", 0.4494, 0.4979, 0.3063], ["O", 0.6858, 0.7471, 0.1453], ["O", 0.9102, 0.7041, 0.1969], ["N", 0.2973, 0.7994, 0.4336], ["O", 0.3092, 0.8374, 0.0885], ["O", 0.7811, 0.2386, 0.3546], ["Ta", 0.947, 0.5523, 0.5235], ["Ta", 0.6497, 0.7462, 0.9785], ["O", 0.461, 0.0766, 0.0145], ["Ta", 0.7187, 0.27, 0.2067], ["O", 0.6666, 0.4745, 0.7042], ["N", 0.32, 0.0784, 0.3583], ["Ta", 0.4573, 0.543, 0.1414], ["Ta", 0.3387, 0.3808, 0.7872], ["O", 0.4304, 0.7277, 0.638], ["Ta", 0.1249, 0.9934, 0.6961], ["O", 0.7527, 0.8527, 0.3183], ["N", 0.4439, 0.9503, 0.5715], ["O", 0.1499, 0.2828, 0.4548], ["Ta", 0.4267, 0.4422, 0.4593], ["Ta", 0.9178, 0.9388, 0.9193], ["Ta", 0.3091, 0.7928, 0.2467], ["O", 0.7382, 0.2734, 0.5808], ["N", 0.8033, 0.9912, 0.5274], ["N", 0.2733, 0.3147, 0.9548], ["Ta", 0.2582, 0.144, 0.924], ["O", 0.0208, 0.5323, 0.372], ["O", 0.3029, 0.2906, 0.1881], ["N", 0.9692, 0.9297, 0.0967], ["Si", 0.9664, 0.4487, 0.7873], ["N", 0.6725, 0.2071, 0.0263], ["O", 0.2753, 0.525, 0.8297], ["N", 0.9989, 0.4306, 0.6376], ["Ta", 0.2488, 0.2198, 0.3274], ["N", 0.8683, 0.2751, 0.1197], ["Si", 0.4693, 0.9762, 0.9104], ["N", 0.1178, 0.9708, 0.4941], ["O", 0.8193, 0.9017, 0.7909], ["Si", 0.7319, 0.5234, 0.8168], ["N", 0.0691, 0.9166, 0.854], ["N", 0.2667, 0.0707, 0.6279], ["O", 0.1158, 0.1685, 0.2472], ["Ta", 0.6032, 0.3298, 0.6504], ["Ta", 0.8299, 0.2524, 0.9686], ["Ta", 0.2871, 0.7031, 0.5678], ["Si", 0.8214, 0.3025, 0.4707], ["N", 0.1801, 0.043, 0.0453], ["O", 0.3712, 0.2014, 0.795], ["O", 0.4403, 0.4026, 0.6359], ["Ta", 0.2876, 0.9758, 0.4833], ["N", 0.7242, 0.4232, 0.9314], ["Ta", 0.4325, 0.0865, 0.6706], ["Ta", 0.8284, 0.8531, 0.1648], ["O", 0.9277, 0.3255, 0.843], ["O", 0.5344, 0.9197, 0.2335], ["O", 0.4767, 0.4173, 0.8543], ["O", 0.0771, 0.5522, 0.1099], ["O", 0.0301, 0.1298, 0.6443], ["O", 0.5156, 0.1966, 0.5867], ["O", 0.0601, 0.5051, 0.8703], ["O", 0.5457, 0.625, 0.0321], ["Ta", 0.6097, 0.7805, 0.3016], ["Si", 0.6939, 0.4917, 0.3824], ["O", 0.9395, 0.2333, 0.4948], ["O", 0.5432, 0.787, 0.4492], ["O", 0.6464, 0.824, 0.6409], ["O", 0.7362, 0.99, 0.1274], ["O", 0.5948, 0.433, 0.4731], ["O", 0.0427, 0.7692, 0.3636], ["O", 0.9622, 0.0165, 0.3311], ["Si", 0.3403, 0.3651, 0.0736], ["Ta", 0.176, 0.5613, 0.97], ["N", 0.3089, 0.5162, 0.0802], ["O", 0.5268, 0.0266, 0.7904], ["O", 0.2095, 0.6731, 0.2424], ["O", 0.1158, 0.6425, 0.5602], ["O", 0.3162, 0.5525, 0.5048], ["O", 0.1945, 0.8257, 0.6495], ["O", 0.8142, 0.813, 0.9932], ["Ta", 0.5907, 0.3347, 0.9472], ["O", 0.1763, 0.7181, 0.9552], ["N", 0.488, 0.382, 0.0838], ["Ta", 0.044, 0.6383, 0.2493], ["N", 0.8958, 0.7103, 0.5569], ["Ta", 0.5847, 0.0503, 0.135], ["O", 0.8642, 0.5436, 0.778], ["O", 0.3611, 0.3077, 0.4207], ["O", 0.6166, 0.2559, 0.7926], ["O", 0.686, 0.6532, 0.8463], ["O", 0.6687, 0.625, 0.3527], ["Ta", 0.0749, 0.0161, 0.2007], ["Ta", 0.2076, 0.8947, 0.9663], ["Ta", 0.0567, 0.798, 0.5237], ["Ta", 0.0871, 0.2845, 0.6012], ["O", 0.2094, 0.3331, 0.6866], ["Si", 0.5219, 0.8264, 0.5831], ["N", 0.8188, 0.4557, 0.4558], ["O", 0.452, 0.7076, 0.2341], ["O", 0.6845, 0.4251, 0.2558], ["N", 0.591, 0.1665, 0.2415], ["O", 0.1485, 0.1298, 0.8183], ["O", 0.8865, 0.0978, 0.9259], ["Ta", 0.9507, 0.0491, 0.4966], ["O", 0.183, 0.9136, 0.2548], ["Ta", 0.8113, 0.8597, 0.6296], ["N", 0.5524, 0.8687, 0.9593], ["N", 0.9776, 0.913, 0.6304]]}, "run_times": ["r²SCAN and HSE06 on the channel's crystal in our DFT code (4 atoms): 11 s on 16 vCPUs (Intel Xeon).", "melt, quench and vibrations of the glass with PET-MAD, 6 runs (108 atoms): 2,252 to 3,412 s each on 4 vCPUs (AMD EPYC).", "r²SCAN relaxation of the glass in our DFT code, 6 runs (108 atoms): 176 to 829 s each on 16 vCPUs (AMD EPYC, Intel Xeon).", "levels of the glass in our DFT code, once with HSE06 and twice with dielectric-dependent PBE0, 6 runs (108 atoms): 204 to 554 s each on 16 vCPUs (AMD EPYC, Intel Xeon).", "melt and quench of the insulator on the channel with PET-MAD, 10 runs (284 atoms): 505 to 2,742 s each on 16 vCPUs (AMD EPYC, Intel Xeon).", "r²SCAN relaxation of the stack in our DFT code, 10 runs (374 atoms): 469 to 1,177 s each on 16 vCPUs (Intel Xeon)."]}